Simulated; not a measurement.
{"reaction": "TiF2(OH)2 → TiF(OH)2 + F", "what": "Loss of F from difluorodihydroxotitanium as a radical, in the gas", "ligands": {"OH": "hydroxo"}, "about": "Each species is calculated as one uncharged molecule in vacuum, in its lowest form found, whatever its form in a real solid, liquid or vapour. Molecules are chosen to fill series, and some have never been made.", "series": ["Loss of F from MF2(OH)2 as a radical, in the gas", "Loss of X from Ti(OH)2X2 as a radical, in the gas", "Loss of F from TiF2Z2 as a radical, in the gas", "Loss of F from TiFₙ(OH)₄₋ₙ as a radical, in the gas"], "method": {"program": "The DFT code, in Gaussian basis sets, with all electrons and scalar relativity (X2C).", "structures": "Shapes, conformers and spins were searched with the learned potential OrbMol-v2. The lowest few of each spin were then relaxed in PBE0-D3(BJ), which also gave the harmonic vibrations. That used x2c-TZVPPall on C and H, and the energies' basis on other atoms.", "energies": "Single points on those structures, each with a search for lower electronic states, in x2c-TZVPPall (quadruple zeta from K on) with added diffuse functions, and with no counterpoise correction. Open shells are unrestricted, and so is a singlet where that lowers it. Each species has the spin that is lowest in ωB97M-V, which is the main method. ωB97M(2) is a double hybrid. Its second-order term can fail badly for a partly filled d shell, above all in the first row.", "CCSD(T)": "On restricted Hartree–Fock orbitals, in x2c-TZVPPall, plus MP2's change on going to x2c-QZVPPall with added diffuse functions. Hf to Hg instead have cc-pwCVTZ-PP and cc-pwCVQZ-PP, with core potentials. The valence is correlated, with any shells just under it, and the rest is frozen. It isn't extrapolated to a complete basis.", "thermal_terms": "An ideal gas at 1 bar, of rigid rotors with PBE0-D3(BJ)'s unscaled harmonic vibrations. The entropy of modes under about 100 cm⁻¹ is damped by Grimme's formula. Only one conformer counts, so entropies and free energies of floppy molecules are rough. All the methods share these terms, and the spin–orbit shift.", "charges_and_bond_orders": "Intrinsic charges and spin populations come from the DFT code's own form of intrinsic atomic orbitals, and bond orders are Wiberg–Mayer indices in similar orbitals.", "spin_orbit_coupling": "Only degenerate radicals' first-order lowering is counted, from their PBE0 orbitals, or for a free atom from the DFT code's built-in PBE atom."}, "check_against_measurements": "On 30 measured transition metals' bond enthalpies (nearly all to F, Cl or methyl, and none of them to Zr or Hf), ωB97M-V is off by a mean of 18 kJ/mol (4.8%), and passes the marks that were set beforehand. Its changes between like molecules are 23% off, and 47 of the 49 clear ones have the right sign. The other methods' mean errors are PBE0-D3(BJ) 3.7%, r²SCAN-D4 6.2%, ωB97M(2) 5.3%, CCSD(T) 3.8% on 25. CCSD(T)'s leaves out 1 case with a free Cu atom or opposed spins, withheld by a rule made after this check showed that such values can be far off.", "check_of_the_search": "Of 139 random reactions that were searched again, with 2.5 times the effort and other random starts, 0 of 263 species and 2 of 32 saddles came out over 4 kJ/mol lower. The largest fall in a barrier was 41 kJ/mol (13%). The reaction enthalpies moved by a mean of 0.1 kJ/mol (0.04%). That leaves out 1 whose repeat hadn't ended.", "products_less_reactants": {"enthalpy_at_298_K_kJ_per_mol": {"ωB97M-V": 545.2, "PBE0-D3(BJ)": 547.1, "r²SCAN-D4": 585.1, "ωB97M(2)": 554.7, "CCSD(T)": 555.4}, "agreement": "The 5 values agree on its sign. They span 40 kJ/mol, or 7% of ωB97M-V's.", "its_parts_kJ_per_mol": {"ωB97M-V electronic energy": 550.9, "spin–orbit shift": -1.7, "PBE0-D3(BJ) zero-point energy": -8.2, "heating to 298 K": 4.2}, "PBE0-D3(BJ)_entropy_at_298_K_J_per_mol_K": 135, "ωB97M-V_Gibbs_energy_at_1_bar_kJ_per_mol": {"298 K": 505, "500 K": 478, "700 K": 451}, "D3(BJ)_dispersion's_part_of_PBE0's_value_kJ_per_mol": 2.4}, "the_broken_bond_in_PBE0-D3(BJ)": {"ligand": "F", "distances_Å": {"Ti–F": 1.761}, "bond_order": 0.84, "relaxed_force_constant_N_per_m": 429, "ligand's_intrinsic_charge_e": -0.48, "ligand's_Bader_charge_e": -0.65, "electronic_energy_to_part_the_unrelaxed_fragments_kJ_per_mol": 589, "their_relaxation_afterwards_kJ_per_mol": {"the rest": -36, "the ligand": 0}}, "ceilings_on_the_rate": {"method": "A rough ceiling, as no path was searched: the equilibrium constant, times the rate at which the two products would rejoin if every collision of hard spheres 5 Å across did so, and at most kT/h. A barrier to rejoining, a change of spin or the need to line up makes the real rate lower, perhaps by powers of ten. It's the forward rate alone, in the high-pressure limit, so a small molecule at a reactor's pressure can be far slower, and a surface far faster. The rates aren't checked against measurements, and an error of 10 kJ/mol changes one 8-fold at 300 °C. The methods share their entropies, whose error can be tenfold too, and isn't in the spread.", "200 °C": {"log10_of_the_rate_per_s": {"ωB97M-V": -43.2, "PBE0-D3(BJ)": -43.4, "r²SCAN-D4": -47.6, "ωB97M(2)": -44.2, "CCSD(T)": -44.3}, "spread_across_methods_in_powers_of_ten": 4.4, "in_ωB97M-V": {"set_by": "the products' parting", "ΔH_kJ_per_mol": 546, "log10_of_the_prefactor_of_exp(−ΔH/RT)_per_s": 17.1}}, "300 °C": {"log10_of_the_rate_per_s": {"ωB97M-V": -32.7, "PBE0-D3(BJ)": -32.9, "r²SCAN-D4": -36.4, "ωB97M(2)": -33.6, "CCSD(T)": -33.6}, "spread_across_methods_in_powers_of_ten": 3.6, "in_ωB97M-V": {"set_by": "the products' parting", "ΔH_kJ_per_mol": 546, "log10_of_the_prefactor_of_exp(−ΔH/RT)_per_s": 17.0}}, "400 °C": {"log10_of_the_rate_per_s": {"ωB97M-V": -25.4, "PBE0-D3(BJ)": -25.5, "r²SCAN-D4": -28.5, "ωB97M(2)": -26.1, "CCSD(T)": -26.2}, "spread_across_methods_in_powers_of_ten": 3.1, "in_ωB97M-V": {"set_by": "the products' parting", "ΔH_kJ_per_mol": 546, "log10_of_the_prefactor_of_exp(−ΔH/RT)_per_s": 17.0}}}, "species": [{"species": "TiF2(OH)2", "name": "difluorodihydroxotitanium", "formula": "H2F2O2Ti", "spin": "singlet", "starts_relaxed": {"by the learned potential": 32, "by DFT, until clearly higher": 4}, "in_PBE0-D3(BJ)": {"bonds_to_the_centre": [{"ligand": "F", "count": 2, "distances_Å": {"Ti–F": 1.761}, "bond_order": 0.84, "relaxed_force_constant_N_per_m": 429, "ligand's_intrinsic_charge_e": -0.48}, {"ligand": "OH", "count": 2, "distances_Å": {"Ti–O": 1.775}, "bond_order": 1.06, "relaxed_force_constant_N_per_m": 369, "ligand's_intrinsic_charge_e": -0.36}], "angles_degrees": {"F–Ti–F": [109], "F–Ti–O": [109, 110], "O–Ti–O": [110]}, "centre's_charge_e": {"intrinsic": 1.68, "Bader": 2.42}, "dipole_moment_D": 3.2, "highest_filled_level_eV": -10.03, "orbital_gap_eV": 8.04, "zero_point_energy_kJ_per_mol": 78.7, "entropy_at_298_K_J_per_mol_K": 363, "strongest_harmonic_infrared_bands_[cm⁻¹,km/mol]": [[447, 152], [773, 252], [806, 501], [3943, 230], [3954, 225]], "atoms_Å": "Ti 0.000 0.000 0.000; F -0.040 -1.229 -1.261; F 0.624 1.503 -0.666; O -1.643 0.260 0.619; H -2.256 0.988 0.713; O 1.067 -0.543 1.319; H 0.916 -0.748 2.241"}}, {"species": "TiF(OH)2", "name": "fluorodihydroxotitanium", "formula": "H2FO2Ti", "spin": "doublet", "⟨S²⟩_in_ωB97M-V": 0.752, "starts_relaxed": {"by the learned potential": 32, "by DFT, until clearly higher": 5}, "in_PBE0-D3(BJ)": {"bonds_to_the_centre": [{"ligand": "F", "count": 1, "distances_Å": {"Ti–F": 1.787}, "bond_order": 0.78, "relaxed_force_constant_N_per_m": 384, "ligand's_intrinsic_charge_e": -0.54}, {"ligand": "OH", "count": 1, "distances_Å": {"Ti–O": 1.796}, "bond_order": 1.0, "relaxed_force_constant_N_per_m": 314, "ligand's_intrinsic_charge_e": -0.43}, {"ligand": "OH", "count": 1, "distances_Å": {"Ti–O": 1.784}, "bond_order": 1.0, "relaxed_force_constant_N_per_m": 358, "ligand's_intrinsic_charge_e": -0.43}], "angles_degrees": {"F–Ti–O": [118, 121], "O–Ti–O": [121]}, "centre's_charge_e": {"intrinsic": 1.4, "Bader": 1.99}, "centre's_intrinsic_spin_population": 1.05, "dipole_moment_D": 2.89, "highest_filled_level_eV": -6.09, "orbital_gap_eV": 4.64, "zero_point_energy_kJ_per_mol": 70.5, "entropy_at_298_K_J_per_mol_K": 339, "strongest_harmonic_infrared_bands_[cm⁻¹,km/mol]": [[361, 191], [774, 247], [801, 296], [3989, 211], [4011, 222]], "atoms_Å": "Ti 0.000 0.000 0.000; F -1.358 1.137 0.238; O 0.548 -0.974 1.406; H 1.141 -1.627 1.767; O 0.795 -0.165 -1.589; H 1.114 -0.145 -2.484"}}, {"species": "F", "name": "fluorine atom", "formula": "F", "smiles": "[F]", "spin": "doublet", "⟨S²⟩_in_ωB97M-V": 0.752}], "run_times": ["search over shapes, conformers and spins, with the learned potential OrbMol-v2, 2 runs (6 to 7 atoms): 26 to 33 s each on 4 vCPUs (AMD EPYC).", "PBE0-D3(BJ) relaxations and vibrations, in the DFT code, 3 runs (1 to 7 atoms): 4 to 410 s each on 4 vCPUs (AMD EPYC).", "single points in four functionals, with PBE0's charges and bond orders, in the DFT code, 3 runs (1 to 7 atoms): 3 to 93 s each on 4 vCPUs (AMD EPYC).", "CCSD(T) in a triple-zeta basis, and MP2 in a quadruple-zeta one, in the DFT code, 2 runs (6 to 7 atoms): 46 to 114 s each on 8 vCPUs (AMD EPYC).", "CCSD(T) in a triple-zeta basis, and MP2 in a quadruple-zeta one, in the DFT code (1 atoms): 4 s on 4 vCPUs (AMD EPYC).", "PBE0-D3(BJ) single points of the two unrelaxed fragments, in the DFT code (6 atoms): 10 s on 4 vCPUs (AMD EPYC)."]}